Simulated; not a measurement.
{"formula": "CsTiON", "space_group": "Pca2_1", "property": "spin–orbit splittings at the band edges", "method": {"name": "r²SCAN with spin–orbit coupling", "program": "dft", "known_error": "In our tests on 11 semiconductors with no atom heavier than tellurium, r²SCAN's split-off energies were typically 5% under the measured ones (in Carrier and Wei, arXiv:cond-mat/0403409), while its gaps are usually too narrow, and its spin splittings have had only one test against measurement (Sakano et al., arXiv:1205.3005)."}, "notes": ["The bands, and so the gap, were made self-consistent with spin–orbit coupling, with no atom moved.", "Coordinates of k are in the reciprocal axes of the conventional cell.", "The remaining notes are on the crystal's structure and ground state.", "The gap in r²SCAN is typically 20 to 30% too narrow, by our tests."], "structure": {"cell": {"a": 6.145, "b": 8.834, "c": 5.65}, "sites": [["Cs", "4a", 0.0449, 0.1504, 0], ["Ti", "4a", 0.0959, 0.5788, 0.0151], ["O", "4a", 0.0562, 0.776, 0.9996], ["N", "4a", 0.1387, 0.5251, 0.3478]], "relaxed_in": "r²SCAN", "starting_structure": "a calculated one from the Open Quantum Materials Database"}, "values": {"r²SCAN_gap_without_the_coupling_eV": 2.77, "r²SCAN_gap_with_the_coupling_eV": 2.76, "valence_top_at": "near k = (0, 0, 0.17)", "conduction_bottom_at": "near k = (0.25, 0, 0)", "valence_spin_splitting_meV": 0, "conduction_spin_splitting_meV": 25}, "ground_state": {"method": "r²SCAN", "program": "dft", "energy_above_hull_meV_per_atom": 11, "magnetic_order": "none"}, "notes_on_the_results": {"notes": ["Without the coupling, neither edge is a threefold level that lies clear of the other bands, so no split-off energy is given.", "Spins at the valence edge: the band's two branches lie within 1 meV of each other. The edge lies 0.185 Å⁻¹ from Γ, where time reversal makes them meet, and 1.3 meV higher than the band there. That is more than the splitting, so the edge has been moved by something else, and no linear coefficient describes it.", "Spins at the conduction edge: the band's two branches lie 25 meV apart, with their spins along [0 1 0]. The edge is a valley away from the k-points at which time reversal makes them meet, so it has no linear coefficient. Of such points the band comes nearest to the edge at the zone-boundary point k = (0, 0.5, 0), 167 meV higher, near which its branches part by 2αk, with α of 0.22 eV Å along [1 0 0] and next to nothing across it."]}, "run_times": {"this_property": ["r²SCAN+SOC single point with band energies (16 atoms, 36 k-points, with a search for the band edges over many further k-points): 87 s on 16 vCPUs (Intel Xeon)."]}}